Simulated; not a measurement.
{"formula": "BaLaCdNbO6", "space_group": "P1", "property": "refractive index and optical absorption", "method": {"name": "r²SCAN by independent particles, moved to HSE06's gap, without excitons, local fields, phonons or spin–orbit coupling", "program": "dft", "known_error": "In our tests on 54 crystals with direct gaps over 1.2 eV, it missed the refractive index measured below the gap by 3% on average, while Abbe numbers were about a quarter too high, and absorption near the edge was often only half the measured."}, "notes": ["r²SCAN misplaces the f levels of La, so the transitions from or to them are unreliable.", "The onsets share the error of HSE06's gap. In our tests on 35 oxides of early transition metals to which it gave over 4 eV, HSE06's gap was always wider than the measured one, mostly an edge of absorption, by 1.0 eV on average.", "Coordinates of k are in the reciprocal axes of the conventional cell.", "The remaining notes are on the crystal's structure and ground state.", "In a wide-gap oxide of Ti, V, Nb, Ta, Mo or W, the gap in r²SCAN is typically 0 to 15% below the measured edge of absorption, by our tests."], "values": {"refractive_index_at_long_wavelengths": 2.1, "electronic_permittivity": 4.43, "refractive_index_at_589_nm": 2.16, "refractive_index_at_589_nm_by_polarisation": {"nearly perpendicular to the ac plane": 2.14, "at 20° from c": 2.16, "at 49° from a": 2.16}, "birefringence_at_long_wavelengths": 0.022, "birefringence_at_589_nm": 0.022, "abbe_number": 31, "onset_of_direct_absorption_at_1_per_μm_eV": 4.8, "onset_above_band_gap_eV": 0.12, "onset_of_direct_absorption_at_10_per_μm_eV": 5.27, "direct_absorption_at_589_nm_per_μm": 0, "efficiency_of_an_ideal_solar_cell_0.5_μm_thick_by_direct_absorption_percent": 0.0}, "structure": {"cell": {"a": 5.837, "b": 5.858, "c": 5.873, "alpha": 90.45, "beta": 119.34, "gamma": 119.35}, "sites": [["Ba", "1a", 0, 0, 0], ["La", "1a", 0.0087, 0.487, 0.5253], ["Cd", "1a", 0.5066, 0.7508, 0.2558], ["Nb", "1a", 0.5057, 0.2555, 0.7525], ["O", "1a", 0.0366, 0.0787, 0.5534], ["O", "1a", 0.4599, 0.9505, 0.9042], ["O", "1a", 0.472, 0.5392, 0.569], ["O", "1a", 0.4856, 0.0753, 0.456], ["O", "1a", 0.617, 0.4817, 0.0984], ["O", "1a", 0.9775, 0.4711, 0.9305]], "relaxed_in": "r²SCAN", "starting_structure": "a calculated one from the Alexandria database"}, "ground_state": {"method": "r²SCAN", "program": "dft", "energy_above_hull_meV_per_atom": 32, "magnetic_order": "none"}, "notes_on_the_results": {"notes": ["Every transition is moved up by 1.06 eV, which makes the least direct gap 4.76 eV, as in HSE06. The band gap in HSE06 is 4.68 eV, and without phonons nothing is absorbed between the two.", "The transition across r²SCAN's least direct gap, at the zone-boundary point k = (0.5, −0.5, 0), is weak: its Kane energy 2|p|²/m is 0.23 eV, as a mean over polarisations. The first transition at that point whose mean Kane energy is 1 eV or more lies 1.36 eV higher.", "Some polarisation reaches 1 per μm at 4.77 eV, and at 5.04 eV all of them do, a spread of 0.27 eV. The first polarisation lies at 52° from b and the last at 48° from a, 81° apart.", "Up to 12 eV, the mean ε₂, smoothed by 0.1 eV, has peaks of 7.3 at 6.4 eV and 5.2 at 10.6 eV."]}, "run_times": {"this_property": ["HSE06 single point with band energies (10 atoms, 60 k-points, bands at 9 k-points): 29 s on 16 vCPUs (Intel Xeon).", "r²SCAN single point with independent-particle optics (10 atoms, 5×5×5 k-mesh, 99 bands, k·p interpolation between the k-points): 42 s on 4 vCPUs (AMD EPYC).", "r²SCAN single point with independent-particle optics (10 atoms, 5×5×5 k-mesh, 1 k-point for the optics, 41 empty bands): 22 s on 4 vCPUs (AMD EPYC).", "Together these used 12 vCPU-minutes."]}}